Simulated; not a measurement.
{"formula": "YMgCo2Ge2", "space_group": "P-3m1", "property": "relaxed structure and formation energy", "method": {"name": "r²SCAN", "program": "dft", "known_error": "On magnetic metals in our tests, it missed measured formation enthalpies by 0.08 eV per atom and volumes by 2% on average. Its competing phases and elements may have used any of our builds. Put on one zero, their energies agreed within 0.13 meV per atom in nine of ten, but about one magnetic run in fifty ended in another state."}, "notes": ["A learned potential took the relaxation's first steps, and DFT finished it. No distortion of lower symmetry was looked for, except any that an order of spins or orbitals brings, so the crystal may be unstable against one.", "The hull is built from a list of measured and predicted phases of these elements, in the same method. Most of those were relaxed by a learned potential and then loosely by DFT, which in a few left the potential's cell as it was.", "In our tests the cohesive energies of 22 transition metals missed by 0.4 eV per atom on average, and a compound carries its elements' errors in proportion.", "The states at the Fermi level are averaged over about 0.1 eV.", "Our list of phases has no other structure of this formula, so none was compared.", "r²SCAN puts the magnetic metals Cr, Fe and Co too low in energy beside many of their compounds, so one that has been made can seem unstable, most of all where that element is among its competing phases. In our tests, the formation energies of CoSb, Co₂P, Zr₂Co, HfCo₂, FeGe, FeSi and Cr₃Si lay about 0.1 to 0.2 eV per atom above measured ones, but those of Pt's alloys with Cr or Fe (CrPt₃, FePt, FePt₃ and Fe₃Pt) lay about as far below.", "r²SCAN can give a metal moments that are too large, or that the real one lacks, and can choose the wrong order."], "caution": "Some of these results are doubtful; see the notes after them.", "structure": {"cell": {"a": 4.115, "c": 6.643}, "sites": [["Y", "1a", 0, 0, 0], ["Mg", "1b", 0, 0, 0.5], ["Co", "2d", "1/3", "2/3", 0.3487], ["Ge", "2d", "1/3", "2/3", 0.7204]], "relaxed_in": "r²SCAN", "before_relaxation": {"source": "a calculated one from the Alexandria database", "space_group": "P-3m1", "cell": {"a": 4.129, "c": 6.633}, "sites": [["Y", "1a", 0, 0, 0], ["Mg", "1b", 0, 0, 0.5], ["Co", "2d", "1/3", "2/3", 0.3578], ["Ge", "2d", "1/3", "2/3", 0.7261]]}}, "values": {"formation_energy_eV_per_atom": -0.421, "energy_above_hull_meV_per_atom": 75, "cohesive_energy_eV_per_atom": 4.26, "band_gap_eV": 0.0, "states_at_fermi_level_per_eV_per_atom": 0.49, "unenhanced_sommerfeld_coefficient_mJ_per_K2_per_mol_of_atoms": 1.16, "density_g_per_cm3": 6.42, "volume_Å3_per_atom": 16.23, "magnetic_order": "ferromagnetic", "kind_of_order_is_decided_in_this_method": false, "net_moment_μB_per_formula_unit": 1.72, "dimensions_of_bonding": 3, "is_polar": false, "nearest_neighbours_Å": {"Co–Ge": 2.42, "Mg–Co": 2.58, "Y–Ge": 3.02}, "neighbours": {"Y": "6 Ge at 3.02 Å, 6 Co at 3.32 Å and 2 Mg at 3.32 Å", "Mg": "6 Co at 2.58 Å, 6 Ge at 2.79 Å and 2 Y at 3.32 Å", "Co": "4 Ge (3 at 2.42 and 1 at 2.47 Å), 3 Mg at 2.58 Å, 3 Co at 3.11 Å and 3 Y at 3.32 Å", "Ge": "4 Co (3 at 2.42 and 1 at 2.47 Å), 3 Mg at 2.79 Å and 3 Y at 3.02 Å"}, "shortest_distances_of_other_pairs_Å": {"Ge–Ge": 3.77}, "lowest_mixture_of_other_formulas": [{"formula": "YCo2Ge2", "space_group": "I4/mmm", "share_of_atoms": 0.5, "formation_energy_eV_per_atom": -0.557, "structure_is_from": "the Materials Project"}, {"formula": "Mg2Ge", "space_group": "Fm-3m", "share_of_atoms": 0.2, "formation_energy_eV_per_atom": -0.351, "structure_is_from": "the Materials Project"}, {"formula": "Y2MgGe2", "space_group": "P4/mbm", "share_of_atoms": 0.167, "formation_energy_eV_per_atom": -0.88, "structure_is_from": "the Materials Project"}, {"formula": "Co", "share_of_atoms": 0.133}], "energy_above_that_mixture_meV_per_atom": 75}, "notes_on_the_results": {"notes": ["The formation energy is relative to hcp Y (ferromagnetic in r²SCAN, unlike the real metal; the moments lower that metal by about 40 meV per Y atom), hcp Mg, ferromagnetic fcc Co (lower in r²SCAN than its usual form) and diamond Ge.", "The magnetic order is undecided, since the lowest states are too close to rank with confidence."]}, "run_times": {"relaxation_and_ground_state": ["The learned potential PET-OMat, first guess at the structure, which DFT may not use (6 atoms): 10 s on 4 vCPUs (AMD EPYC).", "r²SCAN single point, 10 runs: from 8 s (6 atoms, 450 k-points, light settings) to 23 s (6 atoms, 1,152 k-points, spin-polarised) on 4 vCPUs (AMD EPYC), summing to 2.3 min.", "r²SCAN single point, 8 runs (spin-polarised): from 14 s (12 atoms, 288 k-points, light settings) to 64 s (24 atoms, 288 k-points) on 16 vCPUs (AMD EPYC), summing to 3.9 min.", "r²SCAN relaxation, 4 runs (spin-polarised): from 13 s (6 atoms, 450 k-points, 5 steps) to 79 s (24 atoms, 120 k-points, 6 steps) on 16 vCPUs (AMD EPYC), summing to 2.4 min.", "r²SCAN single point (12 atoms, 225 k-points, spin-polarised, light settings): 23 s on 4 vCPUs (AMD EPYC).", "r²SCAN single point with band energies (6 atoms, 1,152 k-points, bands at 258 k-points, spin-polarised): 15 s on 16 vCPUs (AMD EPYC).", "Together these used 1.9 vCPU-hours."]}}